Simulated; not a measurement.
{"formula": "GdH3", "space_group": "P6_3/mmc", "property": "surface energy and work function", "of": {"face": "(1 0 -1 0)", "termination": "half a plane of H, with GdH2 at 1.07 Å beneath it as cut"}, "method": {"name": "r²SCAN on a slab", "program": "dft", "known_error": "In our r²SCAN tests on four faces of Fe and Ni, work functions were 0.25 to 1.0 eV too low, and Fe's mean surface energy matched measurement; other magnets' are untested."}, "notes": ["The slab was started in the crystal's magnetic order, and no other was tried at the face.", "The surface stress is rough: in our test on one face of a metal, it went from 0.8 to 1.9 N/m with the mesh and the thickness.", "The moments are sizes, for each element's outermost atoms, however deep those lie. Each is within a sphere whose radius is about 0.4 of its atom's shortest bond, so a change in that bond at the face changes the value by that alone.", "The cut leaves half of one plane on each side, and a face that ends in a whole plane can have very different values.", "The cut breaks 24.1 Gd–H (2.15 to 2.39 Å) and 16.0 Gd–Gd (3.72 Å) bonds per nm², for the two new faces together.", "The slab is bare and stoichiometric. A learned potential (PET-OMat, with Tb for Gd) chose its cut and starting positions, from which r²SCAN relaxed it. A reconstruction may have been missed, and no other thickness was tried.", "The remaining notes are on the crystal's structure and ground state.", "A real form can lie above another if it is made at high pressure or temperature. DFT can also misrank two forms, as r²SCAN puts rutile above anatase, and hcp Co above bcc.", "r²SCAN can choose the wrong magnetic order, or give one to a crystal that really has none."], "caution": "Some of these results are doubtful; see the notes after them.", "structure": {"cell": {"a": 3.72, "c": 6.701}, "sites": [["Gd", "2c", "1/3", "2/3", 0.25], ["H", "2b", 0, 0, 0.25], ["H", "4f", "1/3", "2/3", 0.5931]], "relaxed_in": "r²SCAN", "starting_structure": "a calculated one from the Materials Project", "slab": {"atoms": 64, "thickness_A": 12.9, "surface_cell": {"a": 6.7, "b": 7.44, "gamma": 90.0}}}, "values": {"surface_energy_J_per_m2": 0.76, "work_function_eV": null, "tensile_surface_stress_averaged_over_directions_N_per_m": 1.3, "outer_atoms_move_out_from_slab_middle_A": {"H": 0.03}, "moment_within_spheres_of_topmost_atoms_μB": {"Gd": 6.79}, "their_moment_within_spheres_in_the_crystal_μB": {"Gd": 6.81}}, "ground_state": {"method": "r²SCAN", "program": "dft", "energy_above_hull_meV_per_atom": 6, "magnetic_order": "antiferromagnetic", "kind_of_order_is_decided_in_this_method": false}, "notes_on_the_results": {"notes": ["The crystal has next to no gap, but the slab has one of 0.56 eV, and its Fermi level is taken at the middle of that. So its levels are unreliable, and aren't given as values.", "The remaining notes are on the crystal's structure and ground state.", "The crystal lies 6 meV per atom above another structure of this formula, a measured one (COD 1520968) in space group P-3c1.", "The magnetic order is undecided, since the lowest states are too close to rank with confidence.", "In r²SCAN, a gap as narrow as this crystal's is often half the real one, or less."]}, "run_times": {"this_property": ["The learned potential PET-OMat, first guess at the structure, which DFT may not use (32 atoms): 9 s on 4 vCPUs (Intel Xeon).", "The learned potential PET-OMat, screening and relaxations of candidate slabs, 5 runs: from 8 s (at most 96 atoms) to 7.0 min (at most 200 atoms, 4 faces) on 16 vCPUs, summing to 15 min.", "r²SCAN relaxation in a fixed cell, 3 runs (spin-polarised, cell with vacuum): from 36 s (64 atoms, 30 k-points, 5 steps) to 67 s (128 atoms, 15 k-points, 4 steps) on 16 vCPUs (AMD EPYC), summing to 2.6 min.", "r²SCAN single point, 6 runs (spin-polarised): from 38 s (32 atoms, 792 k-points) to 8.8 min (32 atoms, 736 k-points) on 16 vCPUs, summing to 18 min.", "r²SCAN single point with band energies, 3 runs (spin-polarised, cell with vacuum): from 92 s (64 atoms, 72 k-points, bands at 16 k-points) to 5.6 min (128 atoms, 32 k-points, bands at 14 k-points) on 16 vCPUs (AMD EPYC), summing to 9.2 min.", "Together these used 12 vCPU-hours.", "These runs were for 3 cuts of its faces together."]}}